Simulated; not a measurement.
{"formula": "Na4Mg(SCN)6", "space_group": "P-31c", "property": "relaxed structure and formation energy", "method": {"name": "r²SCAN", "program": "dft", "known_error": "On compounds other than oxides and halides in our tests, it missed measured formation enthalpies by 0.06 eV per atom and volumes by 1.6% on average. Its competing phases and elements may have used any of our builds. Put on one zero, their energies agreed within 0.13 meV per atom in nine of ten, but about one magnetic run in fifty ended in another state."}, "notes": ["A learned potential took the relaxation's first steps, and DFT finished it. No distortion of lower symmetry was looked for, except any that an order of spins or orbitals brings, so the crystal may be unstable against one.", "The hull is built from a list of measured and predicted phases of these elements, in the same method. Most of those were relaxed by a learned potential and then loosely by DFT, which in a few left the potential's cell as it was.", "A label such as Na1 counts that element's sites, in the structure's order.", "Our list of phases has no other structure of this formula, so none was compared.", "The gap in r²SCAN is typically 20 to 30% too narrow, by our tests."], "structure": {"cell": {"a": 8.609, "c": 13.839}, "sites": [["Na", "2b", 0, 0, 0], ["Na", "2c", "1/3", "2/3", 0.25], ["Na", "4f", "1/3", "2/3", 0.5252], ["Mg", "2d", "2/3", "1/3", 0.25], ["C", "12i", 0.0036, 0.3438, 0.1356], ["N", "12i", 0.1309, 0.4695, 0.6565], ["S", "12i", 0.1608, 0.3529, 0.3918]], "relaxed_in": "r²SCAN", "before_relaxation": {"source": "a measured one from the Crystallography Open Database", "space_group": "P-31c", "cell": {"a": 8.638, "c": 13.993}, "sites": [["Na", "2b", 0, 0, 0], ["Na", "2c", "1/3", "2/3", 0.25], ["Na", "4f", "1/3", "2/3", 0.5227], ["Mg", "2d", "2/3", "1/3", 0.25], ["C", "12i", 0.0008, 0.3415, 0.1363], ["N", "12i", 0.1309, 0.468, 0.6578], ["S", "12i", 0.1617, 0.3517, 0.3922]]}}, "values": {"formation_energy_eV_per_atom": -0.412, "energy_above_hull_meV_per_atom": 93, "cohesive_energy_eV_per_atom": 4.68, "band_gap_eV": 4.9, "gap_is_direct": true, "least_direct_gap_eV": 4.9, "density_g_per_cm3": 1.74, "volume_Å3_per_atom": 19.31, "magnetic_order": "none", "dimensions_of_bonding": 3, "is_polar": false, "nearest_neighbours_Å": {"C–N": 1.17, "C–S": 1.63, "Mg–N": 2.15, "Na–N": 2.5, "Na–S": 2.98}, "neighbours": {"Na1": "6 S at 3.03 Å [NaS₆ octahedron, angles 82 to 98°]", "Na2": "6 S at 3.06 Å and 6 C at 3.23 Å", "Na3": "3 N at 2.50 Å and 3 S at 2.98 Å", "Mg": "6 N at 2.15 Å [MgN₆ octahedron, angles 88 to 94°]", "C": "1 N at 1.17 Å, 1 S at 1.63 Å (N–C–S 179°) and 2 Na at 3.23 and 3.24 Å", "N": "1 C at 1.17 Å, 1 Mg at 2.15 Å and 1 Na at 2.50 Å", "S": "1 C at 1.63 Å and 3 Na (1 at 2.98, 1 at 3.03 and 1 at 3.06 Å)"}, "shortest_distances_of_other_pairs_Å": {"Na–Mg": 3.11, "Na–Na": 3.81}, "lowest_mixture_of_other_formulas": [{"formula": "N2", "space_group": "Pa-3", "share_of_atoms": 0.261, "formation_energy_eV_per_atom": -0.016, "structure_is_from": "the Materials Project"}, {"formula": "C", "share_of_atoms": 0.261}, {"formula": "NaS2", "space_group": "I-42d", "share_of_atoms": 0.196, "formation_energy_eV_per_atom": -0.709, "structure_is_from": "the Materials Project"}, {"formula": "Na2Mg2S3", "space_group": "C2/c", "share_of_atoms": 0.152, "formation_energy_eV_per_atom": -1.517, "structure_is_from": "OQMD"}, {"formula": "Na2S2", "space_group": "P6_3/mmc", "share_of_atoms": 0.13, "formation_energy_eV_per_atom": -1.007, "structure_is_from": "the Materials Project"}], "energy_above_that_mixture_meV_per_atom": 93}, "measured": ["Measured at an unlisted temperature: a = 8.638 Å and c = 13.993 Å (Wickleder and Larsen, Zeitschrift für anorganische und allgemeine Chemie 627, 1279, 2001; COD 1526941). The relaxed volume is 1.8% smaller. In the measured cell, the relaxed fractional coordinates put every atom within 0.04 Å of its measured place.", "Measured: volume 19.66 Å³/atom (diffraction)."], "notes_on_the_results": {"notes": ["Through its 6 S, Na1 shares corners with 12 Na (Na–S–Na 112 to 168°). Through its 6 S, Na2 shares faces with 2 Na, and corners with 6 Na (Na–S–Na 168°). Through its 3 N and 3 S, Na3 shares faces with 1 Na and 1 Mg, and corners with 3 Na (Na–S–Na 112°). Through its 6 N, Mg shares faces with 2 Na. That count leaves out C.", "The formation energy is relative to bcc Na, hcp Mg, graphite, N₂ molecules and orthorhombic S₈.", "The relaxed crystal is itself among the listed phases, one from the Materials Project, and the Materials Project or the COD lists a sample in its space group.", "No moments survive from a start with parallel spins.", "The band gap is direct, at a point near k = (0.66, −0.31, 0.44). The conduction bands are as low at Γ, to within 0.01 eV. Here k is in the reciprocal axes of the conventional cell."]}, "run_times": {"relaxation_and_ground_state": ["The learned potential PET-MAD, first guess at the structure, which DFT may not use (46 atoms): 14 s on 4 vCPUs (AMD EPYC).", "r²SCAN single point, 2 runs (46 atoms): 18 s (12 k-points, spin-polarised) and 37 s (48 k-points) on 4 vCPUs (Intel Xeon).", "r²SCAN relaxation (46 atoms, 12 k-points, 5 steps): 21 s on 4 vCPUs (Intel Xeon 6975P-C).", "r²SCAN single point with band energies, 3 runs (46 atoms, 12 k-points): from 26 s (bands at 35 k-points) to 59 s (bands at 42 k-points) on 4 vCPUs, summing to 2.0 min.", "Together these used 14 vCPU-minutes."]}}